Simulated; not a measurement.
{"formula": "NaCaMn2(HPO4)2(PO4)", "space_group": "C2/c", "property": "band gap and magnetic moments under pressure", "method": {"name": "r²SCAN+U (U = 1.7 eV on Mn), from cells of slightly less and more volume with the shape and atoms relaxed, at 0 K", "program": "dft", "known_error": "In our tests of r²SCAN on nine mostly stiff crystals without moments, the gap's dE/d ln V was on average 1.0 eV from the measured one and its dE/dP 7 meV per GPa, though a soft crystal's error per GPa can be many times that, and those tests say nothing of a magnet's slopes."}, "notes": ["The remaining notes are on the crystal's structure and ground state.", "In our tests on oxides of divalent Mn or Ni, the gap in r²SCAN with a U was mostly too narrow, by up to 1.8 eV.", "r²SCAN+U can choose the wrong magnetic order, or give one to a crystal that really has none."], "caution": "Some of these results are doubtful; see the notes after them.", "values": {"gap_slope_with_pressure_meV_per_GPa": 3.6, "gap_slope_with_log_volume_eV": -0.31, "least_direct_gap_slope_with_log_volume_eV": -1.07, "log_moment_slope_with_log_volume": 0.02, "hydrostatic_bulk_modulus_GPa": 87.5}, "structure": {"cell": {"a": 12.523, "b": 12.452, "c": 6.719, "beta": 115.32}, "sites": [["Na", "4e", 0, 0.052, 0.25], ["Ca", "4e", 0, 0.7131, 0.25], ["Mn", "8f", 0.2184, 0.1631, 0.6408], ["H", "8f", 0.1265, 0.5006, 0.8008], ["P", "4e", 0, 0.3099, 0.25], ["P", "8f", 0.2133, 0.1038, 0.1149], ["O", "8f", 0.0451, 0.2373, 0.4565], ["O", "8f", 0.0984, 0.3821, 0.2411], ["O", "8f", 0.1487, 0.0021, 0.5939], ["O", "8f", 0.1527, 0.4223, 0.8402], ["O", "8f", 0.1601, 0.1691, 0.902], ["O", "8f", 0.2171, 0.1704, 0.3082]], "relaxed_in": "r²SCAN+U (U = 1.7 eV on Mn)", "starting_structure": "a measured one from the Crystallography Open Database"}, "ground_state": {"method": "r²SCAN+U", "program": "dft", "energy_above_hull_meV_per_atom": 0, "band_gap_eV": 4.26, "magnetic_order": "antiferromagnetic"}, "notes_on_the_results": {"notes": ["With 2% less and more volume (steps of 0.02 in ln V), and the shape and atoms relaxed, in the same magnetic order, the pressure changes by +1.83 and −1.67 GPa, which is a bulk modulus of 87.5 GPa. Each 1% of volume changes a by 0.33%, b by 0.31% and c by 0.38%, and the angles too.", "The r²SCAN+U gap changes by +4 meV when squeezed and by −8 meV when stretched, so dE/d ln V is −0.31 eV and dE/dP is 3.6 meV per GPa. The two sides differ, so that slope is rough.", "The least direct gap changes by +21 meV when squeezed and by −22 meV when stretched, so its dE/d ln V is −1.07 eV and its dE/dP is 12.2 meV per GPa.", "The integral of the spin density's size, which is 0.47 μB per atom, changes by −0.05% when squeezed and by +0.05% when stretched, so d ln m/d ln V is 0.02.", "A slope of under 1 eV in the volume is within the method's error, so even its sign is unsure."]}, "run_times": {"this_property": ["r²SCAN+U relaxation in a fixed cell, 7 runs (84 atoms, 54 k-points, spin-polarised): from 67 s (2 steps) to 3.2 min (7 steps) on 16 vCPUs, summing to 15 min.", "r²SCAN+U single point with band energies, 3 runs (84 atoms, 54 k-points, bands at 23 k-points, spin-polarised): 63 s to 2.6 min each on 16 vCPUs, summing to 6.0 min.", "Together these used 5.7 vCPU-hours."]}}